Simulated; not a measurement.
{"formula": "Sc5Fe2In4", "space_group": "Pbam", "property": "magnetic ground state among collinear orders", "method": {"name": "r²SCAN", "program": "dft", "known_error": "On metals of V to Ni other than oxides and halides in our tests, it told rightly whether a magnet has a net moment or is an antiferromagnet in 82 of 96, made strong magnets' net moments 14% too large on average, and gave moments to 13 of 22 that have no magnetic order. Its competing phases and elements may have used any of our builds. Put on one zero, their energies agreed within 0.13 meV per atom in nine of ten, but about one magnetic run in fifty ended in another state."}, "notes": ["The moments are spins alone, and a site's is that within a sphere whose radius is about 0.4 of its atom's shortest bond.", "A label such as Sc2 counts that element's sites, in the structure's order.", "r²SCAN puts the magnetic metals Cr, Fe and Co too low in energy beside many of their compounds, so one that has been made can seem unstable, most of all where that element is among its competing phases.", "Plain r²SCAN's moments in the antiferromagnetic metals that we tested were about right where the measured ones are large, but 1 to 2 μB too high where those are about 2 μB or less. Plain r²SCAN also gives moments, small or large, to many metals that have no magnetic order."], "caution": "Some of these results are doubtful; see the notes after them.", "structure": {"cell": {"a": 7.508, "b": 17.376, "c": 3.416}, "sites": [["Sc", "2a", 0, 0, 0], ["Sc", "4g", 0.1237, 0.4133, 0], ["Sc", "4g", 0.2459, 0.7181, 0], ["Fe", "4h", 0.0421, 0.303, 0.5], ["In", "4h", 0.0737, 0.8483, 0.5], ["In", "4h", 0.2002, 0.5678, 0.5]], "relaxed_in": "r²SCAN", "starting_structure": "a guess, made by putting other elements into another crystal's structure, and relaxing or resizing it with learned potentials"}, "values": {"magnetic_order": "antiferromagnetic", "kind_of_order_is_decided_in_this_method": true, "net_moment_μB_per_formula_unit": 0.0, "site_moments_μB": {"Sc2": [0.29, -0.29], "Sc3": [0.3, -0.3], "Fe": [2.27, -2.27]}, "list_of_orders": [{"order": "the ground state's order (spins opposed in none of the Fe–Fe pairs at 3.43 Å, none at 4.17 Å, none at 6.86 Å and all at 6.88 Å)", "energy_meV_per_magnetic_atom": -7.6}, {"order": "parallel spins", "energy_meV_per_magnetic_atom": 0}, {"order": "spins opposed in none of the Fe–Fe pairs at 3.43 Å, half at 4.17 Å, none at 6.86 Å and half at 6.88 Å", "energy_meV_per_magnetic_atom": 42}, {"order": "spins opposed in none of the Fe–Fe pairs at 3.43 Å, half at 4.17 Å, none at 6.86 Å and all at 6.88 Å", "energy_meV_per_magnetic_atom": 44}, {"order": "spins opposed in all of the Fe–Fe pairs at 3.43 Å, none at 4.17 Å, none at 6.86 Å and all at 6.88 Å", "energy_meV_per_magnetic_atom": 150}]}, "ground_state": {"method": "r²SCAN", "program": "dft", "energy_above_hull_meV_per_atom": 87}, "notes_on_the_results": {"notes": ["By their coarse meshes of k-points, the list's energies can be several meV off.", "Spins are parallel out to 6.83 Å, and opposed in all of the Fe–Fe pairs at 6.88 Å and in none at 7.51 Å. The spins form (010) layers 1.8 to 6.8 Å apart, two up and two down.", "This is the lowest state found from 21 collinear starts. The list's distances and energies, per Fe, are from rougher runs with fewer k-points, on the structure relaxed from parallel spins. With the two compared states relaxed and with the full k-points, this state lies 5.2 meV per Fe below parallel spins. The list leaves out further states, from +53 up."]}}